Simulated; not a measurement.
{"formula": "Bi6MgO4(AsO4)4", "space_group": "P-1", "property": "band gap under pressure", "method": {"name": "r²SCAN, from cells of slightly less and more volume with the shape and atoms relaxed, at 0 K", "program": "dft", "known_error": "In our tests of r²SCAN on nine mostly stiff crystals without moments, the gap's dE/d ln V was on average 1.0 eV from the measured one and its dE/dP 7 meV per GPa, though a soft crystal's error per GPa can be many times that."}, "notes": ["The slopes leave out spin–orbit coupling, which can change them.", "The remaining notes are on the crystal's structure and ground state.", "With spin–orbit coupling a gap in r²SCAN is usually too narrow, so it needn't be nearer the real one than the gap without."], "caution": "The crystal's structure or ground state is in some doubt; see the notes after the results.", "values": {"gap_slope_with_pressure_meV_per_GPa": 49.6, "gap_slope_with_log_volume_eV": -2.66, "least_direct_gap_slope_with_log_volume_eV": -1.85, "hydrostatic_bulk_modulus_GPa": 53.6}, "structure": {"cell": {"a": 7.011, "b": 7.746, "c": 9.523, "alpha": 105.96, "beta": 94.47, "gamma": 113.87}, "sites": [["Bi", "2i", 0.1948, 0.7, 0.675], ["Bi", "2i", 0.3505, 0.1369, 0.5223], ["Bi", "2i", 0.4244, 0.7895, 0.0723], ["Mg", "1a", 0, 0, 0], ["As", "2i", 0.0578, 0.2562, 0.7743], ["As", "2i", 0.3214, 0.3708, 0.241], ["O", "2i", 0.0707, 0.8175, 0.4057], ["O", "2i", 0.0744, 0.2039, 0.2445], ["O", "2i", 0.1003, 0.8432, 0.1145], ["O", "2i", 0.1638, 0.51, 0.8407], ["O", "2i", 0.2522, 0.1797, 0.7605], ["O", "2i", 0.3213, 0.2662, 0.0586], ["O", "2i", 0.335, 0.6022, 0.2929], ["O", "2i", 0.3494, 0.8984, 0.8891], ["O", "2i", 0.445, 0.9613, 0.6257], ["O", "2i", 0.4774, 0.6218, 0.6435]], "relaxed_in": "r²SCAN", "starting_structure": "a guess, made by putting other elements into another crystal's structure, and relaxing or resizing it with learned potentials"}, "ground_state": {"method": "r²SCAN", "program": "dft", "energy_above_hull_meV_per_atom": 0, "band_gap_eV": 3.9, "band_gap_with_spin_orbit_eV": 3.51, "magnetic_order": "none"}, "notes_on_the_results": {"notes": ["With 2% less and more volume (steps of 0.02 in ln V), and the shape and atoms relaxed, the pressure changes by +1.17 and −0.97 GPa, which is a bulk modulus of 53.6 GPa. Each 1% of volume changes a by 0.25%, b by 0.31% and c by 0.53%, and the angles too.", "The r²SCAN gap changes by +52 meV when squeezed and by −55 meV when stretched, so dE/d ln V is −2.66 eV and dE/dP is 49.6 meV per GPa.", "The least direct gap changes by +35 meV when squeezed and by −39 meV when stretched, so its dE/d ln V is −1.85 eV and its dE/dP is 34.4 meV per GPa.", "The remaining notes are on the crystal's structure and ground state.", "The ground state's band edges weren't searched for again with spin–orbit coupling, so its gap with that may be too wide.", "Without spin–orbit coupling, a wide gap in r²SCAN of an oxide of Bi is typically within about 10% of the measured edge of absorption."]}, "run_times": {"this_property": ["r²SCAN relaxation in a fixed cell, 11 runs (31 atoms, 100 k-points): from 61 s (5 steps) to 1.8 min (7 steps) on 16 vCPUs (AMD EPYC), summing to 15 min.", "r²SCAN single point with band energies, 3 runs (31 atoms, 24 k-points): from 14 s (bands at 55 k-points) to 24 s (bands at 79 k-points) on 16 vCPUs (AMD EPYC), summing to 56 s.", "Together these used 4.1 vCPU-hours."]}}